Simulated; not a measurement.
{"formula": "Ta6NiRh5", "space_group": "Immm", "property": "electric field gradients and quadrupole couplings", "method": {"name": "r²SCAN", "program": "our DFT code", "known_error": "In our tests on 74 crystals, 83 quadrupole couplings of various elements lay typically 10% from the measured ones, and within 25% four times in five, though small ones can be far off."}, "notes": ["The gradients are for atoms at rest. Vzz is the tensor's principal value of largest size. A coupling is the size of eQVzz/h, for the isotope's tabulated quadrupole moment Q (Stone, IAEA, INDC(NDS)-0833, 2021). A site's number counts its element's sites in the structure's order.", "Spin–orbit coupling is left out, which can move the gradients at and beside Ta. In our tests it moved some heavy elements' by next to nothing, and Bi's in Bi₂Se₃ by over half.", "The gradient at Ni is less sure than the known error says. In our repeats of gradients over 0.3 × 10²¹ V/m² that passed our other checks, our DFT code's and VASP's sizes differed by over a quarter at 17 of 48 sites of Ni and 12 of 44 of Ir, against 4% of all others."], "caution": "Some of these results are doubtful; see the notes after them.", "structure": {"cell": {"a": 4, "b": 7.678, "c": 11.998}, "sites": [["Ta", "4g", 0, 0.2465, 0], ["Ta", "8l", 0, 0.2516, 0.3345], ["Ni", "2b", 0, 0.5, 0.5], ["Rh", "2c", 0.5, 0.5, 0], ["Rh", "4i", 0, 0, 0.163], ["Rh", "4j", 0.5, 0, 0.3326]], "relaxed_in": "r²SCAN", "starting_structure": "a calculated one from the Alexandria database"}, "values": {"sites": {"Ta1": {"Vzz_1e21_V_per_m2": -1.57, "asymmetry": 0.83, "isotope": "181Ta", "quadrupole_coupling_size_MHz": 120, "highest_NQR_line_MHz": 23.9}, "Ta2": {"Vzz_1e21_V_per_m2": 1.65, "asymmetry": 0.89, "isotope": "181Ta", "quadrupole_coupling_size_MHz": 126, "highest_NQR_line_MHz": 24.8}, "Ni": {"Vzz_1e21_V_per_m2": -0.71, "asymmetry": 0.06, "Vzz_axis": "along b", "isotope": "61Ni", "quadrupole_coupling_size_MHz": 2.79, "highest_NQR_line_MHz": 1.4}, "Rh1": {"Vzz_1e21_V_per_m2": null}, "Rh2": {"Vzz_1e21_V_per_m2": null}, "Rh3": {"Vzz_1e21_V_per_m2": 1.0, "asymmetry": 0.1}}}, "ground_state": {"method": "r²SCAN", "program": "our DFT code", "energy_above_hull_meV_per_atom": 45, "magnetic_order": "none"}, "notes_on_the_results": {"notes": ["In 10²¹ V/m², Vzz comes out as +1.37 (asymmetry 0.08) at Rh1 and +0.31 (asymmetry 0.94) at Rh2. That isn't given as a value, since it changes much with the k-points.", "At Ni, a coarser mesh of k-points changes the gradient by 21%.", "By Löwdin's projections, Ni's d orbitals hold 8.76 electrons, and dxy + dx²−y² − (dxz + dyz)/2 − dz² is +0.02, with z along the axis of Vzz. These counts move charge from anions to cations, so they compare only between sites with like neighbours, and to about 0.03 electron. A positive imbalance makes Vzz more positive, but uneven p orbitals, which aren't counted, often outweigh it.", "At Ta1, Ta2 and Rh3, a coarser mesh of k-points may change the gradient by up to a quarter, or by 0.04 × 10²¹ V/m² where it is small.", "Where the asymmetry is near 1, Vzz's sign and axis say little."]}, "run_times": {"this_property": ["Our DFT code, r²SCAN single point with electric field gradients, 2 runs (12 atoms): 8 s (540 k-points) and 16 s (1,080 k-points) on 16 vCPUs (AMD EPYC).", "Our DFT code, r²SCAN single point (12 atoms, 540 k-points): 17 s on 16 vCPUs (AMD EPYC).", "Together these used 11 vCPU-minutes."]}}